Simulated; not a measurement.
{"formula": "AgIn6Sn", "space_group": "P-1", "property": "Mössbauer parameters", "of": {"nucleus": "119Sn"}, "method": {"name": "r²SCAN", "program": "dft", "known_error": "In our tests its isomer shifts missed 27 measured ones by 0.12 mm/s on average, and its splittings were typically a quarter off, and too large for tin(II)."}, "notes": ["The parameters are for atoms at rest. Velocities are for the γ ray of 23.87 keV. The splitting has the sign of eQVzz, for the excited level's tabulated quadrupole moment Q of −132 mb (Stone, IAEA, INDC(NDS)-0833, 2021).", "The isomer shift is against CaSnO₃ or SnO₂, from the density at the nucleus by a straight line that is fitted to the measured shifts of 27 sites. How well it ranks similar crystals hasn't been tested.", "Spin–orbit coupling is left out, which can move the gradients at and beside In and Sn. In our tests it moved some heavy elements' by next to nothing, and Bi's in Bi₂Se₃ by over half.", "The remaining notes are on the crystal's structure and ground state.", "r²SCAN puts grey tin, the reference for Sn, about 0.1 eV per atom too far below white tin, the metal (against the real difference in Mehl et al., arXiv:2010.07168). So a metal's formation energy can be about 0.1 eV too high for each Sn atom, as our fit to measured intermetallics also finds, with a wide scatter. That changes its energy above the hull only where elemental Sn is a competing phase."], "values": {"sites": {"Sn": {"isomer_shift_mm_per_s": 2.4, "quadrupole_splitting_mm_per_s": -1.01, "Vzz_1e21_V_per_m2": 12.1, "asymmetry": 0.28, "Vzz_axis": "towards a neighbouring In"}}}, "structure": {"cell": {"a": 4.684, "b": 7.492, "c": 7.442, "alpha": 63.22, "beta": 73.3, "gamma": 72.32}, "sites": [["Ag", "1a", 0, 0, 0], ["In", "2i", 0.1248, 0.5447, 0.1996], ["In", "2i", 0.2241, 0.7897, 0.727], ["In", "2i", 0.4154, 0.95, 0.2448], ["Sn", "1h", 0.5, 0.5, 0.5]], "relaxed_in": "r²SCAN", "starting_structure": "a calculated one from the Alexandria database"}, "ground_state": {"method": "r²SCAN", "program": "dft", "energy_above_hull_meV_per_atom": 60, "magnetic_order": "none"}, "notes_on_the_results": {"notes": ["By Löwdin's projections, Sn's valence shell holds 1.39 s and 2.57 p electrons, of which the p orbital along the axis of Vzz holds 0.75 electrons, and the two across it 0.91 each on average. These counts move charge from anions to cations, so they compare only between sites with like neighbours, and to about 0.03 electron. In our tests an imbalance of under 0.2 electron followed the gradient poorly. In a few test crystals an s electron was worth about +3.6 mm/s of shift, and a p electron −0.4."]}, "run_times": {"this_property": ["r²SCAN single point with electric field gradients, 2 runs (8 atoms): 40 s (864 k-points) and 91 s (1,980 k-points) on 16 vCPUs (Intel Xeon).", "r²SCAN single point (8 atoms, 480 k-points): 38 s on 16 vCPUs (Intel Xeon).", "Together these used 45 vCPU-minutes."]}}